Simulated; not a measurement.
{"material": "P6/mmm SrPd₅(0001) on Pm-3m ThTe(111)", "family": "joints between two conductors", "design": {"substrate": "ThTe", "film": "SrPd5", "fit": 1}, "method": "One abrupt interface between two stoichiometric slabs in vacuum, at 0 K, with the film strained to the substrate. Indices are on the axes of each space group's standard setting. Each crystal was relaxed beforehand in r²SCAN+rVV10 in VASP. The learned potential PET-MAD ranked its faces and endings, and with D3 chose the arrangement, and but for magnetic metals and some other magnets set the film's thinning and inner displacements and each slab's far face, which DFT holds as they are. r²SCAN+rVV10 in our DFT code (PAW, 480 eV, dipole correction) relaxed up to 6 Å on each side of the interface, and the same atoms of each slab alone, for up to three pairs of endings. The values are those of the pair with the highest work of separation less the cost of its two cuts, which is the potential's less what the bare slabs gain in DFT.", "check_against_measurements": {"summary": "The works were compared with published values for 30 pairs. The 6 pairs of solid elements, whose values rest on estimated surface energies, were 0.27 J/m² off (root mean square), but the 24 of a metal on a carbide, nitride or boride, mostly measured as liquid drops and then raised by 28% (the median by which the solid metals' calculated surface energies exceed their liquids' measured surface tensions), were 1.3 J/m² too high on average, and their differences hardly beat predicting none (1.15 against 1.26 J/m²). The work functions of 41 faces, nearly all of elements, were 0.31 eV off, and 0.11 eV too low on average. Works between other compounds, and the distance, are unchecked. About a fifth of the library was added after this comparison: most of its magnets, ordered alloys and semimetals, every crystal of over 24 atoms, and those with Pr, Nd or a noble gas.", "properties": {"work of separation": {"bar": "missed, with an error in a change of 1.18 J/m², against a bar of 0.45 and 1.44 for predicting no change", "least_change_taken_as_resolved": "1.45 J/m²"}, "contact potential": {"bar": "missed, with an error in a change of 0.41 eV, against a bar of 0.30 and 0.82 for predicting no change", "least_change_taken_as_resolved": "0.45 eV"}}}, "warnings": ["Nothing tests whether the two crystals would react, or whether this interface could be grown. Other faces, endings or oxygen contents can give very different values."], "substrate": {"formula": "ThTe", "space_group": "Pm-3m", "lattice_lengths_A": [3.852, 3.852, 3.852], "face": "(111)", "cells_in_the_ending": 1, "outer_planes_before_relaxing": "Th, Te at 1.1 Å, Th at 2.2 Å", "bare_work_function_eV": 2.8}, "film": {"formula": "SrPd5", "space_group": "P6/mmm", "lattice_lengths_A": [5.387, 5.387, 4.39], "face": "(0001)", "cells_in_the_ending": 1, "outer_planes_before_relaxing": "Pd₃, SrPd₂ at 2.2 Å", "note": "The lattice lengths are the unstrained crystal's, and the bare levels the strained film's.", "bare_work_function_eV": 5.08}, "fit": "1 cell of SrPd₅(0001) on 1 of ThTe(111), with [2-1-10] along [10-1], in 25.7 Å² and 30 atoms; the film is strained by +1.1% and +1.1% in the plane and −0.8% along its normal", "values": {"work_of_separation_J_per_m2": 4.62, "shortest_distance_across_A": 2.88, "contact_potential_eV": 2.27}, "standard_errors": {}, "definitions": {"work_of_separation_J_per_m2": "The energy to part the interface into two relaxed slabs, with the film still strained.", "shortest_distance_across_A": "The shortest distance between an atom of the substrate and one of the film.", "contact_potential_eV": "The film's work function less the substrate's, on the bare faces that join."}, "search": ["the learned potential PET-MAD, with D3's dispersion, relaxed 32 placings of 4 pairs of endings, and has a work of separation of 4.67 J/m² for this one", "ThTe ends, before relaxing and in one cell of its face, in Th, Te at 1.1 Å, Th at 2.2 Å", "SrPd₅ ends, before relaxing and in one cell of its face, in Pd₃, SrPd₂ at 2.2 Å"], "other_endings": [], "bonding": "shortest distance across 2.88 Å (Pd–Te, the film's atom first); contacts within 1.17 times their covalent radii and 0.7 Å of both atoms' shortest: Pd–Te 11.7 per nm² at 2.88 Å, Pd–Th 23.3 per nm² at 2.92–2.94 Å", "structure": {"cell_A": [[5.448, 0.0, 0.0], [-2.724, 4.718, 0.0], [0.0, 0.0, 38.4]], "symbols": "Te Th Te Th Te Th Te Th Te Th Te Th Sr Pd Pd Pd Pd Pd Sr Pd Pd Pd Pd Pd Sr Pd Pd Pd Pd Pd", "substrate_atoms": 12, "positions_from_the_learned_potential_A": [[-0.01, 3.15, 7.07], [2.71, 1.57, 8.2], [5.44, 0.0, 9.33], [-0.01, 3.15, 10.35], [2.72, 1.57, 11.45], [0.0, 0.0, 12.57], [0.0, 3.15, 13.68], [2.73, 1.57, 14.76], [-2.71, 4.71, 15.88], [0.01, 3.14, 17.04], [2.74, 1.57, 17.93], [-2.71, 4.71, 19.18], [0.01, 0.01, 31.0], [0.01, 3.16, 31.32], [2.73, 1.59, 31.33], [2.73, 0.01, 29.14], [1.37, 2.37, 29.14], [-1.35, 2.37, 29.13], [0.01, 0.01, 26.89], [0.01, 3.15, 26.98], [2.73, 1.58, 26.98], [2.74, 0.01, 24.8], [1.37, 2.37, 24.8], [-1.35, 2.37, 24.8], [0.01, 0.01, 23.0], [0.0, 3.16, 22.58], [2.73, 1.57, 22.58], [0.01, 4.7, 20.33], [1.35, 2.37, 20.34], [-1.34, 2.37, 20.34]], "relaxed_positions_A": [[-0.01, 3.15, 7.07], [2.71, 1.57, 8.2], [5.44, 0.0, 9.33], [-0.01, 3.15, 10.35], [2.72, 1.57, 11.45], [0.0, 0.0, 12.57], [0.0, 3.15, 13.68], [2.73, 1.57, 14.81], [-2.71, 4.71, 15.89], [0.0, 3.14, 17.1], [2.73, 1.57, 18.02], [-2.72, 4.72, 19.34], [0.01, 0.0, 31.09], [0.01, 3.15, 31.42], [2.73, 1.58, 31.42], [2.73, 0.0, 29.23], [1.37, 2.36, 29.23], [-1.35, 2.36, 29.23], [0.01, 0.0, 26.99], [0.01, 3.15, 27.07], [2.73, 1.57, 27.07], [2.73, 0.0, 24.9], [1.37, 2.36, 24.9], [-1.35, 2.36, 24.9], [0.01, 0.0, 23.12], [0.02, 3.15, 22.66], [2.72, 1.58, 22.66], [0.01, 4.7, 20.41], [1.35, 2.37, 20.41], [-1.34, 2.37, 20.42]], "largest_force_eV_per_A": 0.036}, "run_times": ["structure search with the learned potential PET-MAD and D3 (30 atoms): 84 s on 16 vCPUs (AMD EPYC).", "r²SCAN+rVV10 relaxation of a slab in our DFT code, 3 runs (12 to 30 atoms): 19 to 78 s each on 16 vCPUs (AMD EPYC, Intel Xeon).", "r²SCAN+rVV10 single point of a slab in our DFT code, 3 runs (12 to 30 atoms): 31 to 58 s each on 16 vCPUs (AMD EPYC, Intel Xeon)."]}